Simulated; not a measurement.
{"formula": "K3H2Cl", "space_group": "P-3m1", "property": "spin–orbit splittings at the band edges", "method": {"name": "r²SCAN with spin–orbit coupling", "program": "dft", "known_error": "In our tests on 11 semiconductors with no atom heavier than tellurium, r²SCAN's split-off energies were typically 5% under the measured ones (in Carrier and Wei, arXiv:cond-mat/0403409), while its gaps are usually too narrow, and its spin splittings have had only one test against measurement (Sakano et al., arXiv:1205.3005)."}, "notes": ["The bands, and so the gap, were made self-consistent with spin–orbit coupling, with no atom moved.", "The crystal has an inversion, which with time reversal keeps every level twofold, so no band's spins are split.", "The remaining notes are on the crystal's structure and ground state.", "The gap in r²SCAN+rVV10 is typically 20 to 30% too narrow, by our tests."], "structure": {"cell": {"a": 4.135, "c": 10.177}, "sites": [["K", "1a", 0, 0, 0], ["K", "2d", "1/3", "2/3", 0.3109], ["H", "2d", "1/3", "2/3", 0.8445], ["Cl", "1b", 0, 0, 0.5]], "relaxed_in": "r²SCAN+rVV10", "starting_structure": "a calculated one from the Open Quantum Materials Database"}, "values": {"r²SCAN_gap_without_the_coupling_eV": 4.24, "r²SCAN_gap_with_the_coupling_eV": 4.24, "valence_top_at": "M", "conduction_bottom_at": "Γ", "valence_spin_splitting_meV": 0, "valence_spin_splitting_coefficient_α_eV_Å": 0, "conduction_spin_splitting_meV": 0, "conduction_spin_splitting_coefficient_α_eV_Å": 0}, "ground_state": {"method": "r²SCAN+rVV10", "program": "dft", "energy_above_hull_meV_per_atom": 13, "magnetic_order": "none"}, "notes_on_the_results": {"notes": ["Without the coupling, neither edge is a threefold level that lies clear of the other bands, so no split-off energy is given."]}, "run_times": {"this_property": ["r²SCAN single point, 2 runs (6 atoms): 5 s (72 k-points) and 10 s (243 k-points) on 4 vCPUs (Intel Xeon).", "r²SCAN single point with band energies, 2 runs (6 atoms, 72 k-points): 11 s (bands at 26 k-points) and 14 s (bands at 58 k-points) on 4 vCPUs (Intel Xeon).", "r²SCAN+SOC single point with band energies (6 atoms, 72 k-points, with a search for the band edges over many further k-points): 8 s on 16 vCPUs (Intel Xeon).", "Together these used 4.8 vCPU-minutes."]}}